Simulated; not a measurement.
{"formula": "Cu2HgSnSeS3", "space_group": "Cm", "property": "point defect", "of": {"defect": "S vacancy", "site": ["S", "2a", 0.8892, 0, 0.7654]}, "method": {"name": "r²SCAN supercell at one k-point, searched from several starting structures in PBEsol, corrected for its size, and set against HSE06's band edges", "program": "VASP 6.6.1, with our DFT code for the band edges and the permittivity, and pydefect 0.10.1 for the correction", "known_error": "Seven anion vacancies' levels were 0.6 eV from measured ones on average; formation energies were 0.5 eV off for Schottky and Frenkel pairs, nearly all in halides, and a like calculation of neutral oxygen vacancies was 0.8 eV off; those tests had no host whose gap r²SCAN closes."}, "notes": ["Charges from +2 to −4 were calculated, in a supercell of 48 atoms whose images lie 10.5 Å apart. There, at one mean-value k-point, away from Γ, VASP relaxed 21 defect structures with PBEsol, and then, with r²SCAN, the best at each charge that the defect held. A relaxation stops, often at its first step in the second functional, once it is predicted to gain under 4 meV more in the first or 8 meV in the second, and that gain is counted. One that runs out of steps may have up to 50 meV left. The size correction (after Kumagai and Oba) uses a static permittivity of 14.2 to 17.0 by axis, from our DFT code's perturbation theory with r²SCAN. That functional gives this crystal next to no gap, so the permittivity is a rough one, from a coarse k-mesh that avoids the points of high symmetry. Of two sites it is on the one that is lowest at a charge of +2, by 0.13 eV in PBEsol. Its other charges were started only there, and on another site its levels may differ.", "The remaining notes are on the crystal's structure and ground state.", "r²SCAN puts Cu's and Ag's filled d levels too high, so such a compound's gap is typically 0.6 to 1.1 eV too narrow, and can close."], "caution": "Some of these results are doubtful; see the notes after them.", "values": {"host_band_gap_eV": 0.62, "stable_charges": [0], "transition_levels": [], "formation_energy_with_fermi_level_at_valence_band_top_eV": {"0": 0.6, "-1": 1.8}, "formation_energy_with_fermi_level_in_mid_gap_eV": 0.6, "growth_for_these_energies": {"favours_the_defect": "most", "chemical_potentials_from_elements_at_0_K_eV": {"S": -0.59}, "in_equilibrium_with": ["the phases into which the crystal would decompose, in its place", "elemental Hg", "solid HgSe from the Materials Project", "solid SnS from the Materials Project", "solid SnSe from the Materials Project"]}, "opposite_growth": {"chemical_potentials_from_elements_at_0_K_eV": {"S": -0.51}, "in_equilibrium_with": ["the phases into which the crystal would decompose, in its place", "solid SnS from the Materials Project", "solid Sn₂S₃ from the Materials Project"], "adds_to_formation_energy_eV": 0.08}}, "structure": {"cell": {"a": 7.993, "b": 7.996, "c": 6.811, "beta": 125.59}, "sites": [["Cu", "4b", 0, 0.2354, 0], ["Hg", "2a", 0.4927, 0, 0.4815], ["Sn", "2a", 0.9855, 0, 0.4834], ["Se", "2a", 0.3779, 0, 0.7762], ["S", "2a", 0.8892, 0, 0.7654], ["S", "4b", 0.351, 0.2607, 0.2053]], "relaxed_in": "r²SCAN", "starting_structure": "a calculated one from the Open Quantum Materials Database"}, "ground_state": {"method": "r²SCAN", "program": "our DFT code", "energy_above_hull_meV_per_atom": 26, "magnetic_order": "none"}, "notes_on_the_results": {"notes": ["Aligned by the mean electrostatic potential, HSE06's valence-band top lies 0.58 eV below r²SCAN's, and its conduction-band bottom 0.01 eV above r²SCAN's, whose gap is 0.04 eV with the supercell's settings. Since its bands meet or nearly do, r²SCAN's edges needn't be the same states as HSE06's, so whatever rests on them is rough. Spin–orbit coupling is left out, and may narrow that gap by up to a few tenths of an eV. Unless it is said below, a deep level stays put while those edges move, so its depth changes by that edge's shift.", "The defect is neutral at every Fermi level, with no level in the gap.", "At a charge of 0, its 2 nearest Cu (at first 2.29 Å away) move about 0.65 Å outwards, its nearest Sn (at first 2.45 Å away) moves about 0.3 Å inwards, and its nearest Hg (at first 2.58 Å away) moves about 0.7 Å inwards.", "These energies put the crystal 26 meV per atom above its competing phases of other formulas, which is within the functional's error, so it is taken as level with them, which narrows the chemical potentials' range or fixes them.", "With the Fermi level at the valence-band top, the formation energy is 2.97 eV at a charge of −2, 4.88 eV at −3 and 5.60 eV at −4. By these runs those charges are never stable, and in a larger cell the defect may not keep them.", "At a charge of −1, where it isn't stable, the last carriers may be the band's own, which only so small a cell holds near the defect."]}, "run_times": {"this_property": ["Our DFT code, r²SCAN single point (8 atoms, 60 k-points): 6 s on 4 vCPUs (AMD EPYC).", "Our DFT code, HSE06 single point with band energies, 2 runs (8 atoms, 80 k-points): 1.7 min (bands at 5 k-points) and 2.6 min (bands at 2 k-points) on 16 vCPUs (Intel Xeon).", "Our DFT code, HSE06 single point (8 atoms, 80 k-points): 80 s on 16 vCPUs (Intel Xeon).", "Our DFT code, r²SCAN single point with band energies (8 atoms, 5×5×5 k-mesh, bands at 4 k-points): 12 s on 4 vCPUs (AMD EPYC).", "Our DFT code, r²SCAN DFPT permittivity and Born charges with their ground state (8 atoms, 48 k-points): 3.1 min on 16 vCPUs (Intel Xeon).", "Our DFT code, r²SCAN DFPT Γ-point phonons with their ground state (8 atoms, 48 k-points): 11 min on 16 vCPUs (Intel Xeon).", "pydefect, finite-size charge corrections, 22 runs: 1 to 3 s each on 4 vCPUs (AMD EPYC), summing to 45 s.", "Its runs, timed or not, include those on the perfect crystal, and any on an element, but not those behind its hull of competing phases."]}}